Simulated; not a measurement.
{"film": "amorphous In–Ga–Zn oxide (In:Ga:Zn = 1:3:6)", "defect": "one added H", "method": "Plane-wave PAW DFT in VASP 6.6.1, with the potentials In_d, Ga_d_GW, Zn, O and H, at 450 eV, in a periodic amorphous cell of about 72 metal atoms, made self-consistent at the one k-point (¼, ¼, ¼). Each run begins with a rough one in PBEsol, which in a charged cell gives a BRMIX warning, as it starts from neutral atoms. Every run is a single point at a structure that r²SCAN relaxed in our DFT code, in a cell that a learned potential had quenched. A defect's structure is a minimum from a search about one site. It needn't be the lowest there, nor its charge the stable one. The cell has one defect for about 100 O, and a uniform background cancels any charge. Its O are matched to the perfect film's by the least movement, which also names any vacant site, and a distance from the defect is from the nearest of that site and its H. r²SCAN and LAK are meta-GGAs, and HSE06 is a screened hybrid. A quadrupole coupling, as NMR sees it, is C_Q = eQV_zz/h, where V_zz is the largest principal value in size of the electric field gradient at the nucleus, with the atoms at rest and no spin. η is that tensor's asymmetry, from 0 to 1, and near 1 the sign of C_Q means little. Q is 2.85783 for ²H, −25.58 for ¹⁷O, 772 for ¹¹⁵In, 107 for ⁷¹Ga and 122 for ⁶⁷Zn, in mb (Pyykkö, Mol. Phys. 116, 1328, 2018), the last good to 8%. The cores are frozen, so their polarisation is left out. The atoms described are any H, any hydroxyl's O, the nearest metal to any H on metal and, where electrons are trapped, the nearby metal or pair of metals whose spheres gain most s electrons in r²SCAN. Beside an H, those must also match the metals that hold the electrons in our DFT code. If that leaves no O or no metal, the most changed one is added, which is that within 4 Å whose 1s level the defect moves most, up or down. In, Ga and Zn count as bonded to O within 2.65, 2.35 and 2.5 Å, and to H within 2.45, 2.2 and 2.25, and H to O within 1.3.", "film's_making": "The film is modelled by 8 cubic, periodic and stoichiometric cells of 154 atoms, with no surface and no hydrogen of their own. A learned potential cooled each from a melt, at 10 K/ps from 1,900 to 700 K, at no pressure. r²SCAN relaxed the cells to zero pressure, though a cube keeps a shear stress of about 1 GPa, and aged them: it put a vacancy (neutral, and +2) or a proton at each O, or a hydride beside each metal atom, relaxed, undid that and relaxed again, and kept any form that was over 0.04 eV lower with no O–O or metal–metal bond. A wider search can still find lower ones. A sputtered or ALD film isn't made so, and its structure may differ.", "known_errors": "Against PySCF's r²SCAN with all electrons in 11 small molecules, the gradients at In, Ga and Zn were on average 10 to 12% too small with the usual potentials, and 2 to 4% with semicore ones, which free the next s and p shells. With either they were about 4% too small at O, and 3% too large at H. In four cells of amorphous InGaZnO₄, semicore potentials raised In's by 10%, Ga's by 9% and Zn's by 4%. No value here is corrected for that. In five defects' cells with the usual potentials, a cutoff of 600 eV or four k-points moved an element's in r²SCAN by under 1% on average. No larger cell was tried, and no second code has repeated a film.", "lab_check": "Against seven measured couplings of Zn, Ga and O in crystalline oxides and hydroxides, r²SCAN's median miss was 20%, which misses our bar of 15%, LAK's 20% and HSE06's 18%. r²SCAN's were 20 to 26% too small at three Ga, 43% at the one Zn, and up to 17% too large at three O. With semicore potentials, which we tried afterwards, its median miss was 18%. We found none at In or H, or in a film.", "series": "Quadrupole couplings: added H atoms in amorphous In–Ga–Zn oxide (In:Ga:Zn = 1:3:6)", "cell": {"name": "cell 7, site 151", "atoms_with_no_defect": "In7 Ga21 Zn42 O84", "side_Å": 12.59, "film's_density_g/cm³": 5.44}, "charge": "−1", "hydrogen_is": "H on metal", "atoms_within_4_Å_of_the_defect_or_described_below,_by_their_numbers_in_this_cell,_xyz_in_Å": "H 154: 0.00 0.00 0.00; Zn 53: 1.00 -1.04 -0.87; Ga 12: -0.58 1.47 1.04; O 96: 1.27 1.45 1.46; O 151: -2.15 0.42 1.19; O 113: 0.16 -0.56 -2.64; O 98: -1.31 -2.17 -0.94; O 89: -1.20 2.38 -0.52; Ga 14: 2.15 1.72 -0.17; O 126: 2.75 -0.03 -0.28; In 6: -0.47 1.45 -2.34; Zn 64: 1.96 -0.40 2.06; In 4: -2.53 -1.63 0.66; O 150: 1.47 2.13 -1.81; O 114: 1.42 -2.37 1.55; Zn 37: -2.95 1.12 -0.54; O 131: -2.41 0.34 -2.31; Ga 17: -1.68 -1.38 -2.58; O 75: -1.42 -2.20 2.36; O 90: 1.64 -2.86 -1.26; O 143: -0.89 2.49 2.57; Ga 22: -0.06 -3.41 2.09", "about_this_form": ["This form came from a search for H on metal, which usually isn't the lowest at this charge: in r²SCAN a hydroxyl beside a metal–metal bond is often lower."], "nuclei": [{"nucleus": "²H of atom 154", "is": "an H on metal", "neighbours_(and_how_many_O_each_metal_has)": "Zn at 1.68 Å (3 O), Ga at 1.89 Å (4 O); nearest O at 2.42 and 2.49 Å", "C_Q_MHz": {"r²SCAN": 0.063, "LAK": 0.065, "HSE06": 0.067}, "η": {"r²SCAN": 0.04, "LAK": 0.05, "HSE06": 0.03}}, {"nucleus": "¹⁷O of atom 143", "is": "the most changed O within 4 Å", "neighbours_(and_how_many_O_each_metal_has)": "Ga at 1.87 Å (4 O), Ga at 1.88 Å (4 O), Zn at 2.00 Å (4 O)", "from_the_defect_Å": 3.69, "in_the_perfect_film": "Ga at 1.82 Å (4 O), Ga at 1.86 Å (4 O), Zn at 2.03 Å (4 O)", "moved_from_there_Å": 0.11, "in_the_perfect_film_in_r²SCAN": {"C_Q_MHz": 5.14, "η": 0.5}, "C_Q_MHz": {"r²SCAN": 5.01, "LAK": 4.71, "HSE06": 5.15}, "η": {"r²SCAN": 0.5, "LAK": 0.53, "HSE06": 0.5}}, {"nucleus": "⁶⁷Zn of atom 53", "is": "the nearest metal to an H on metal", "neighbours": "O at 1.97, 2.02 and 2.10 Å; H at 1.68 Å; nearest metal Ga at 3.01 Å", "from_the_defect_Å": 1.68, "in_the_perfect_film": "O at 1.90, 1.98, 2.02 and 2.12 Å; nearest metal Zn at 2.58 Å", "moved_from_there_Å": 1.42, "in_the_perfect_film_in_r²SCAN": {"C_Q_MHz": -23.5, "η": 0.93}, "C_Q_MHz": {"r²SCAN": 20.6, "LAK": 21.3, "HSE06": 21.2}, "η": {"r²SCAN": 0.79, "LAK": 0.79, "HSE06": 0.8}}], "other_atoms_within_4_Å": {"columns": "the atom (and its neighbours), its distance from the defect in Å, C_Q in MHz in the perfect film in r²SCAN, the same here in r²SCAN, LAK and HSE06, and η here in r²SCAN", "rows": ["Ga 12 (4 O and 1 H, was 4 O) 1.89 12.0 17.5 17.4 18.1 0.47", "O 96 (Ga2Zn) 2.42 5.18 3.76 3.59 3.85 0.17", "O 151 (InGaZn2) 2.49 2.69 -2.13 -1.95 -2.24 0.76", "O 113 (InGaZn2) 2.70 2.54 1.74 1.70 1.84 0.89", "O 98 (InGaZn) 2.70 4.95 3.68 3.54 3.81 0.70", "O 89 (InGaZn2) 2.71 3.17 -2.45 -2.34 -2.55 0.95", "Ga 14 (4 O) 2.75 10.8 21.0 21.0 21.6 0.21", "O 126 (GaZn2) 2.76 3.16 -3.74 -3.57 -3.82 0.74", "In 6 (5 O) 2.79 167 -100 -98 -108 0.73", "Zn 64 (4 O) 2.87 23.8 -17.0 -17.3 -17.4 0.85", "In 4 (5 O) 3.08 84 109 108 113 0.37", "O 150 (InGaZn) 3.15 5.01 5.28 4.87 5.49 0.16", "O 114 (Ga2Zn) 3.17 5.74 5.22 4.93 5.43 0.27", "Zn 37 (5 O) 3.20 -13.7 -11.7 -11.8 -12.0 0.27", "O 131 (InGaZn2, was InGaZn) 3.36 3.36 3.33 3.02 3.52 0.46", "Ga 17 (5 O, was 4 O) 3.37 19.4 19.0 19.2 19.6 0.88", "O 75 (InGaZn) 3.52 4.75 4.58 4.26 4.76 0.14", "O 90 (Ga2Zn) 3.53 5.49 5.20 4.84 5.41 0.34", "Ga 22 (4 O) 3.99 8.5 9.6 9.5 9.8 0.59"]}, "run_times": ["r²SCAN ground state, with core levels and field gradients, in VASP, 2 runs (154 to 155 atoms): 504 to 542 s each on 16 vCPUs (AMD EPYC).", "LAK ground state, with core levels and field gradients, in VASP (155 atoms): 654 s on 16 vCPUs (AMD EPYC).", "HSE06 ground state, with core levels and field gradients, in VASP (155 atoms): 2,551 s on 16 vCPUs (AMD EPYC)."]}